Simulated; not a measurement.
{"series": "Adatoms at an A step (with a square microfacet) of Al(111)", "what_changes": "the adatom", "about": "These values are gathered from the members' own records, and the series may have further members that aren't given here. A pair of members is compared in the methods that have both. The methods disagree on it if two put it in opposite orders, each by more than any stated margin, and it's otherwise too close to tell if one is within that margin. Signs are counted likewise. A percentage is null where the mean size is within the margin. Agreement between methods doesn't show that they're right.", "quantities": [{"quantity": "barrier for hopping along the step's foot, in eV", "methods_and_checks": ["Plane-wave PAW in the DFT code. Sites and paths were searched on a learned potential that was corrected to each member's first method, and were converged in every semilocal one, while any hybrid's values are single points. The steps lie only four to six rows apart, and wider terraces weren't tried. That, the slab's thinness and its k-mesh can each move a small value by a large part of itself. A barrier for hopping is the highest saddle on the lowest route that was found from the adatom's lowest site to a copy of it, less that site's energy. Against 5 measured barriers along steps, r²SCAN+rVV10's median error is 35% (0.27 eV), and against 10 measured Ehrlich–Schwoebel barriers it is 0.15 eV (120% of their mean size), with 0.68 eV the worst. PBEsol's are 39% and 136%, and RPBE's 30% and 98%. Always guessing the median measured value would err by 18% and 0.05 eV (44%), so both miss our marks. It was noticed afterwards that one measured descent probably counts from a trap at the step's brink. Counted so, r²SCAN+rVV10's median error falls to 0.10 eV (85%), which still misses. Real steps have kinks, at which descent can be easier."], "members": [{"member": "Mg", "r²SCAN+rVV10": 0.236, "PBEsol": 0.195, "RPBE": 0.195}, {"member": "Al", "r²SCAN+rVV10": 0.413, "PBEsol": 0.352, "RPBE": 0.345}, {"member": "Ti", "note": "Its own record lists a doubt, and the adatom is only metastable on the surface.", "r²SCAN+rVV10": 0.392, "PBEsol": 0.359, "RPBE": 0.344}, {"member": "Cr", "r²SCAN+rVV10": 0.383, "PBEsol": 0.413, "RPBE": 0.368}, {"member": "Mn", "note": "Its own record lists a doubt, and the adatom is only metastable on the surface.", "r²SCAN+rVV10": 0.399, "PBEsol": 0.511, "RPBE": 0.42}, {"member": "Co", "note": "Its own record lists a doubt, and the adatom is only metastable on the surface.", "r²SCAN+rVV10": 0.807, "PBEsol": 0.955, "RPBE": 0.846}, {"member": "Cu", "r²SCAN+rVV10": 0.613, "PBEsol": 0.564, "RPBE": 0.49}, {"member": "Zn", "r²SCAN+rVV10": 0.389, "PBEsol": 0.336, "RPBE": 0.262}, {"member": "Zr", "note": "Its own record lists a doubt, and the adatom is only metastable on the surface.", "r²SCAN+rVV10": 0.304, "PBEsol": 0.258, "RPBE": 0.252}, {"member": "Nb", "note": "Its own record lists a doubt, and the adatom is only metastable on the surface.", "r²SCAN+rVV10": 0.464, "PBEsol": 0.401, "RPBE": 0.392}, {"member": "Mo", "note": "Its own record lists a doubt, and the adatom is only metastable on the surface.", "r²SCAN+rVV10": 0.634, "PBEsol": 0.57, "RPBE": 0.54}, {"member": "Pd", "note": "Its own record lists a doubt, and the adatom is only metastable on the surface.", "r²SCAN+rVV10": 0.654, "PBEsol": 0.62, "RPBE": 0.549}, {"member": "Ag", "r²SCAN+rVV10": 0.375, "PBEsol": 0.372, "RPBE": 0.29}, {"member": "In", "r²SCAN+rVV10": 0.224, "PBEsol": 0.201, "RPBE": 0.166}, {"member": "Sb", "r²SCAN+rVV10": 0.405, "PBEsol": 0.356, "RPBE": 0.361}, {"member": "Au", "r²SCAN+rVV10": 0.509, "PBEsol": 0.483, "RPBE": 0.395}, {"member": "Bi", "r²SCAN+rVV10": 0.361, "PBEsol": 0.32, "RPBE": 0.325}], "agreement": {"margin": 0.02, "all methods": {"on_each_member's_sign": {"agree": 17, "disagree": 0}, "on_each_pair's_order": {"agree": 104, "disagree": 6, "too_close_to_tell": 26}}, "PBEsol against r²SCAN+rVV10": {"on_each_member's_sign": {"agree": 17, "disagree": 0}, "on_each_pair's_order": {"agree": 108, "disagree": 4, "too_close_to_tell": 24}, "mean_difference": -0.0174, "mean_absolute_difference_as_percent_of_the_mean_size": 11.6, "mean_absolute_difference_in_changes_between_members_as_percent_of_their_mean_size": 33.6}, "RPBE against r²SCAN+rVV10": {"on_each_member's_sign": {"agree": 17, "disagree": 0}, "on_each_pair's_order": {"agree": 109, "disagree": 4, "too_close_to_tell": 23}, "mean_difference": -0.0601, "mean_absolute_difference_as_percent_of_the_mean_size": 15.1, "mean_absolute_difference_in_changes_between_members_as_percent_of_their_mean_size": 31.5}}}, {"quantity": "Ehrlich–Schwoebel barrier, by a hop, in eV", "methods_and_checks": ["Plane-wave PAW in the DFT code. Sites and paths were searched on a learned potential that was corrected to each member's first method, and were converged in every semilocal one, while any hybrid's values are single points. The steps lie only four to six rows apart, and wider terraces weren't tried. That, the slab's thinness and its k-mesh can each move a small value by a large part of itself. An Ehrlich–Schwoebel barrier is the descent's saddle less that of the terrace's hop. Against 5 measured barriers along steps, r²SCAN+rVV10's median error is 35% (0.27 eV), and against 10 measured Ehrlich–Schwoebel barriers it is 0.15 eV (120% of their mean size), with 0.68 eV the worst. PBEsol's are 39% and 136%, and RPBE's 30% and 98%. Always guessing the median measured value would err by 18% and 0.05 eV (44%), so both miss our marks. It was noticed afterwards that one measured descent probably counts from a trap at the step's brink. Counted so, r²SCAN+rVV10's median error falls to 0.10 eV (85%), which still misses. Real steps have kinks, at which descent can be easier."], "members": [{"member": "Mg", "r²SCAN+rVV10": 0.166, "PBEsol": 0.184, "RPBE": 0.118}, {"member": "Al", "r²SCAN+rVV10": 0.368, "PBEsol": 0.382, "RPBE": 0.298}, {"member": "Ti", "note": "Its own record lists a doubt, and the adatom is only metastable on the surface.", "r²SCAN+rVV10": 0.545, "PBEsol": 0.81, "RPBE": 0.628}, {"member": "Cr", "r²SCAN+rVV10": 0.279, "PBEsol": 0.374, "RPBE": 0.237}, {"member": "Mn", "note": "Its own record lists a doubt, and the adatom is only metastable on the surface.", "r²SCAN+rVV10": 0.283, "PBEsol": 0.423, "RPBE": 0.275}, {"member": "Co", "note": "Its own record lists a doubt, and the adatom is only metastable on the surface.", "r²SCAN+rVV10": 0.452, "PBEsol": 0.968, "RPBE": 0.623}, {"member": "Cu", "r²SCAN+rVV10": 0.238, "PBEsol": 0.271, "RPBE": 0.113}, {"member": "Zn", "r²SCAN+rVV10": 0.077, "PBEsol": 0.104, "RPBE": 0.034}, {"member": "Zr", "note": "Its own record lists a doubt, and the adatom is only metastable on the surface.", "r²SCAN+rVV10": 1.177, "PBEsol": 1.188, "RPBE": 1.082}, {"member": "Nb", "note": "Its own record lists a doubt, and the adatom is only metastable on the surface.", "r²SCAN+rVV10": 0.867, "RPBE": 0.901}, {"member": "Mo", "note": "Its own record lists a doubt, and the adatom is only metastable on the surface.", "r²SCAN+rVV10": 0.523, "PBEsol": 1.118}, {"member": "Pd", "note": "Its own record lists a doubt, and the adatom is only metastable on the surface.", "r²SCAN+rVV10": 0.567, "PBEsol": 0.637, "RPBE": 0.43}, {"member": "Ag", "r²SCAN+rVV10": 0.011, "PBEsol": 0.066, "RPBE": -0.084}, {"member": "In", "r²SCAN+rVV10": 0.177, "PBEsol": 0.207, "RPBE": 0.082}, {"member": "Sb", "r²SCAN+rVV10": 0.266, "PBEsol": 0.319, "RPBE": 0.215}, {"member": "Au", "r²SCAN+rVV10": 0.044, "PBEsol": 0.142, "RPBE": -0.044}, {"member": "Bi", "r²SCAN+rVV10": 0.227, "PBEsol": 0.279, "RPBE": 0.175}], "agreement": {"margin": 0.02, "all methods": {"on_each_member's_sign": {"agree": 15, "disagree": 2}, "on_each_pair's_order": {"agree": 121, "disagree": 8, "too_close_to_tell": 6}}, "PBEsol against r²SCAN+rVV10": {"on_each_member's_sign": {"agree": 15, "disagree": 0, "too_close_to_tell": 1}, "on_each_pair's_order": {"agree": 107, "disagree": 7, "too_close_to_tell": 6}, "mean_difference": 0.13, "mean_absolute_difference_as_percent_of_the_mean_size": 38.4, "mean_absolute_difference_in_changes_between_members_as_percent_of_their_mean_size": 56.1}, "RPBE against r²SCAN+rVV10": {"on_each_member's_sign": {"agree": 14, "disagree": 1, "too_close_to_tell": 1}, "on_each_pair's_order": {"agree": 111, "disagree": 2, "too_close_to_tell": 7}, "mean_difference": -0.0413, "mean_absolute_difference_as_percent_of_the_mean_size": 21.5, "mean_absolute_difference_in_changes_between_members_as_percent_of_their_mean_size": 25.6}}}, {"quantity": "Ehrlich–Schwoebel barrier, by exchange, in eV", "methods_and_checks": ["Plane-wave PAW in the DFT code. Sites and paths were searched on a learned potential that was corrected to each member's first method, and were converged in every semilocal one, while any hybrid's values are single points. The steps lie only four to six rows apart, and wider terraces weren't tried. That, the slab's thinness and its k-mesh can each move a small value by a large part of itself. An Ehrlich–Schwoebel barrier is the descent's saddle less that of the terrace's hop. Against 5 measured barriers along steps, r²SCAN+rVV10's median error is 35% (0.27 eV), and against 10 measured Ehrlich–Schwoebel barriers it is 0.15 eV (120% of their mean size), with 0.68 eV the worst. PBEsol's are 39% and 136%, and RPBE's 30% and 98%. Always guessing the median measured value would err by 18% and 0.05 eV (44%), so both miss our marks. It was noticed afterwards that one measured descent probably counts from a trap at the step's brink. Counted so, r²SCAN+rVV10's median error falls to 0.10 eV (85%), which still misses. Real steps have kinks, at which descent can be easier."], "members": [{"member": "Mg", "r²SCAN+rVV10": 0.072, "PBEsol": 0.073, "RPBE": 0.041}, {"member": "Al", "r²SCAN+rVV10": -0.035, "PBEsol": -0.04, "RPBE": -0.027}, {"member": "Ti", "note": "Its own record lists a doubt, and the adatom is only metastable on the surface.", "r²SCAN+rVV10": -0.174, "PBEsol": -0.21, "RPBE": -0.229}, {"member": "Cr", "r²SCAN+rVV10": 0.001, "PBEsol": -0.093, "RPBE": -0.067}, {"member": "Mn", "note": "Its own record lists a doubt, and the adatom is only metastable on the surface.", "r²SCAN+rVV10": -0.08, "PBEsol": 0.002, "RPBE": -0.171}, {"member": "Co", "note": "Its own record lists a doubt, and the adatom is only metastable on the surface.", "r²SCAN+rVV10": 0.047, "PBEsol": 0.028, "RPBE": 0.027}, {"member": "Cu", "r²SCAN+rVV10": -0.119, "PBEsol": -0.112, "RPBE": -0.134}, {"member": "Zn", "r²SCAN+rVV10": -0.066, "PBEsol": -0.068, "RPBE": -0.013}, {"member": "Zr", "note": "Its own record lists a doubt, and the adatom is only metastable on the surface.", "r²SCAN+rVV10": 0.053, "PBEsol": 0.031, "RPBE": 0.038}, {"member": "Nb", "note": "Its own record lists a doubt, and the adatom is only metastable on the surface.", "r²SCAN+rVV10": -0.145, "RPBE": -0.327}, {"member": "Mo", "note": "Its own record lists a doubt, and the adatom is only metastable on the surface.", "r²SCAN+rVV10": -0.27, "PBEsol": 0.041}, {"member": "Pd", "note": "Its own record lists a doubt, and the adatom is only metastable on the surface.", "r²SCAN+rVV10": -0.118, "PBEsol": -0.209, "RPBE": -0.116}, {"member": "Ag", "r²SCAN+rVV10": -0.099, "PBEsol": -0.119, "RPBE": -0.061}, {"member": "In", "r²SCAN+rVV10": 0.171, "PBEsol": 0.143, "RPBE": 0.207}, {"member": "Sb", "r²SCAN+rVV10": 0.256, "PBEsol": 0.211, "RPBE": 0.274}, {"member": "Au", "r²SCAN+rVV10": -0.157, "PBEsol": -0.144, "RPBE": -0.161}, {"member": "Bi", "r²SCAN+rVV10": 0.226, "PBEsol": 0.193, "RPBE": 0.236}], "agreement": {"margin": 0.02, "all methods": {"on_each_member's_sign": {"agree": 13, "disagree": 1, "too_close_to_tell": 3}, "on_each_pair's_order": {"agree": 100, "disagree": 19, "too_close_to_tell": 16}}, "PBEsol against r²SCAN+rVV10": {"on_each_member's_sign": {"agree": 13, "disagree": 1, "too_close_to_tell": 2}, "on_each_pair's_order": {"agree": 93, "disagree": 14, "too_close_to_tell": 13}, "mean_difference": 0.00119, "mean_absolute_difference_as_percent_of_the_mean_size": 41.6, "mean_absolute_difference_in_changes_between_members_as_percent_of_their_mean_size": 47.4}, "RPBE against r²SCAN+rVV10": {"on_each_member's_sign": {"agree": 14, "disagree": 0, "too_close_to_tell": 2}, "on_each_pair's_order": {"agree": 102, "disagree": 5, "too_close_to_tell": 13}, "mean_difference": -0.0198, "mean_absolute_difference_as_percent_of_the_mean_size": 35.5, "mean_absolute_difference_in_changes_between_members_as_percent_of_their_mean_size": 39.8}}}, {"quantity": "energy at the step's foot, from the terrace, in eV", "methods_and_checks": ["Plane-wave PAW in the DFT code. Sites and paths were searched on a learned potential that was corrected to each member's first method, and were converged in every semilocal one, while any hybrid's values are single points. The steps lie only four to six rows apart, and wider terraces weren't tried. That, the slab's thinness and its k-mesh can each move a small value by a large part of itself. It is negative where the step's foot binds the adatom more strongly than the terrace does. It wasn't checked against measurements."], "members": [{"member": "Mg", "r²SCAN+rVV10": -0.785, "PBEsol": -0.705, "RPBE": -0.623}, {"member": "Al", "r²SCAN+rVV10": -0.827, "PBEsol": -0.76, "RPBE": -0.645}, {"member": "Ti", "note": "Its own record lists a doubt, and the adatom is only metastable on the surface.", "r²SCAN+rVV10": -1.22, "PBEsol": -1.236, "RPBE": -1.093}, {"member": "Cr", "r²SCAN+rVV10": -1.003, "PBEsol": -1.033, "RPBE": -0.882}, {"member": "Mn", "note": "Its own record lists a doubt, and the adatom is only metastable on the surface.", "r²SCAN+rVV10": -1.016, "PBEsol": -1.091, "RPBE": -0.898}, {"member": "Co", "note": "Its own record lists a doubt, and the adatom is only metastable on the surface.", "r²SCAN+rVV10": -1.332, "PBEsol": -1.523, "RPBE": -1.291}, {"member": "Ni", "note": "Its own record lists a doubt, and the adatom is only metastable on the surface.", "r²SCAN+rVV10": -1.268, "PBEsol": -1.212, "RPBE": -1.015}, {"member": "Cu", "r²SCAN+rVV10": -1.051, "PBEsol": -0.968, "RPBE": -0.78}, {"member": "Zn", "r²SCAN+rVV10": -0.816, "PBEsol": -0.721, "RPBE": -0.507}, {"member": "Zr", "note": "Its own record lists a doubt, and the adatom is only metastable on the surface.", "r²SCAN+rVV10": -1.258, "PBEsol": -1.177, "RPBE": -1.11}, {"member": "Nb", "note": "Its own record lists a doubt, and the adatom is only metastable on the surface.", "r²SCAN+rVV10": -1.494, "RPBE": -1.368}, {"member": "Mo", "note": "Its own record lists a doubt, and the adatom is only metastable on the surface.", "r²SCAN+rVV10": -1.521, "PBEsol": -1.596, "RPBE": -1.434}, {"member": "Rh", "note": "Its own record lists a doubt, and the adatom is only metastable on the surface.", "r²SCAN+rVV10": -1.27, "PBEsol": -1.273, "RPBE": -1.03}, {"member": "Pd", "note": "Its own record lists a doubt, and the adatom is only metastable on the surface.", "r²SCAN+rVV10": -1.026, "PBEsol": -1.005, "RPBE": -0.772}, {"member": "Ag", "r²SCAN+rVV10": -0.779, "PBEsol": -0.75, "RPBE": -0.526}, {"member": "In", "r²SCAN+rVV10": -0.59, "PBEsol": -0.558, "RPBE": -0.416}, {"member": "Sb", "r²SCAN+rVV10": -0.32, "PBEsol": -0.329, "RPBE": -0.198}, {"member": "Hf", "note": "Its own record lists a doubt, and the adatom is only metastable on the surface.", "r²SCAN+rVV10": -1.334, "PBEsol": -1.235, "RPBE": -1.152}, {"member": "Ta", "note": "Its own record lists a doubt, and the adatom is only metastable on the surface.", "r²SCAN+rVV10": -1.663, "PBEsol": -1.567, "RPBE": -1.465}, {"member": "W", "note": "Its own record lists a doubt, and the adatom is only metastable on the surface.", "r²SCAN+rVV10": -1.892, "PBEsol": -1.896, "RPBE": -1.699}, {"member": "Ir", "note": "Its own record lists a doubt, and the adatom is only metastable on the surface.", "r²SCAN+rVV10": -1.615, "PBEsol": -1.603, "RPBE": -1.354}, {"member": "Pt", "note": "Its own record lists a doubt, and the adatom is only metastable on the surface.", "r²SCAN+rVV10": -1.241, "PBEsol": -1.175, "RPBE": -0.952}, {"member": "Au", "r²SCAN+rVV10": -0.86, "PBEsol": -0.838, "RPBE": -0.564}, {"member": "Bi", "r²SCAN+rVV10": -0.383, "PBEsol": -0.386, "RPBE": -0.266}], "agreement": {"margin": 0.02, "all methods": {"on_each_member's_sign": {"agree": 24, "disagree": 0}, "on_each_pair's_order": {"agree": 248, "disagree": 19, "too_close_to_tell": 9}}, "RPBE against r²SCAN+rVV10": {"on_each_member's_sign": {"agree": 24, "disagree": 0}, "on_each_pair's_order": {"agree": 253, "disagree": 10, "too_close_to_tell": 13}, "mean_difference": 0.189, "mean_absolute_difference_as_percent_of_the_mean_size": 17.0, "mean_absolute_difference_in_changes_between_members_as_percent_of_their_mean_size": 18.8}, "PBEsol against r²SCAN+rVV10": {"on_each_member's_sign": {"agree": 23, "disagree": 0}, "on_each_pair's_order": {"agree": 229, "disagree": 11, "too_close_to_tell": 13}, "mean_difference": 0.0188, "mean_absolute_difference_as_percent_of_the_mean_size": 5.0, "mean_absolute_difference_in_changes_between_members_as_percent_of_their_mean_size": 16.4}}}, {"quantity": "adsorption energy at the step's foot, in eV", "methods_and_checks": ["Plane-wave PAW in the DFT code. Sites and paths were searched on a learned potential that was corrected to each member's first method, and were converged in every semilocal one, while any hybrid's values are single points. The steps lie only four to six rows apart, and wider terraces weren't tried. That, the slab's thinness and its k-mesh can each move a small value by a large part of itself. An adsorption energy is from the clean slab and the free atom, and is negative where the atom binds. Against 26 measured adsorption energies of metal atoms, nearly all on metals, r²SCAN+rVV10's median error is 26% (0.53 eV; always guessing the measured median gives 15%), and it binds too strongly in 21. That misses our mark of 10%."], "members": [{"member": "Mg", "r²SCAN+rVV10": -1.95, "PBEsol": -1.843, "RPBE": -1.389}, {"member": "Al", "r²SCAN+rVV10": -3.634, "PBEsol": -3.68, "RPBE": -3.059}, {"member": "Ti", "note": "Its own record lists a doubt, and the adatom is only metastable on the surface.", "r²SCAN+rVV10": -4.148, "PBEsol": -4.914, "RPBE": -4.043}, {"member": "Cr", "r²SCAN+rVV10": -2.993, "PBEsol": -3.295, "RPBE": -2.632}, {"member": "Mn", "note": "Its own record lists a doubt, and the adatom is only metastable on the surface.", "r²SCAN+rVV10": -3.102, "PBEsol": -3.617, "RPBE": -2.735}, {"member": "Co", "note": "Its own record lists a doubt, and the adatom is only metastable on the surface.", "r²SCAN+rVV10": -4.498, "PBEsol": -5.831, "RPBE": -4.411}, {"member": "Ni", "note": "Its own record lists a doubt, and the adatom is only metastable on the surface.", "r²SCAN+rVV10": -5.15, "PBEsol": -5.899, "RPBE": -4.661}, {"member": "Cu", "r²SCAN+rVV10": -4.112, "PBEsol": -4.095, "RPBE": -3.19}, {"member": "Zn", "r²SCAN+rVV10": -1.684, "PBEsol": -1.607, "RPBE": -0.87}, {"member": "Zr", "note": "Its own record lists a doubt, and the adatom is only metastable on the surface.", "r²SCAN+rVV10": -5.295, "PBEsol": -6.048, "RPBE": -5.024}, {"member": "Nb", "note": "Its own record lists a doubt, and the adatom is only metastable on the surface.", "r²SCAN+rVV10": -5.155, "PBEsol": -6.02, "RPBE": -4.946}, {"member": "Mo", "note": "Its own record lists a doubt, and the adatom is only metastable on the surface.", "r²SCAN+rVV10": -4.14, "PBEsol": -5.3, "RPBE": -4.107}, {"member": "Rh", "note": "Its own record lists a doubt, and the adatom is only metastable on the surface.", "r²SCAN+rVV10": -6.83, "PBEsol": -7.721, "RPBE": -6.229}, {"member": "Pd", "note": "Its own record lists a doubt, and the adatom is only metastable on the surface.", "r²SCAN+rVV10": -5.6, "PBEsol": -5.668, "RPBE": -4.457}, {"member": "Ag", "r²SCAN+rVV10": -3.151, "PBEsol": -3.223, "RPBE": -2.259}, {"member": "In", "r²SCAN+rVV10": -2.975, "PBEsol": -3.029, "RPBE": -2.307}, {"member": "Sb", "r²SCAN+rVV10": -3.577, "PBEsol": -3.862, "RPBE": -3.007}, {"member": "Hf", "note": "Its own record lists a doubt, and the adatom is only metastable on the surface.", "r²SCAN+rVV10": -5.472, "PBEsol": -5.878, "RPBE": -4.816}, {"member": "Ta", "note": "Its own record lists a doubt, and the adatom is only metastable on the surface.", "r²SCAN+rVV10": -6.014, "PBEsol": -6.702, "RPBE": -5.481}, {"member": "W", "note": "Its own record lists a doubt, and the adatom is only metastable on the surface.", "r²SCAN+rVV10": -5.574, "PBEsol": -6.518, "RPBE": -5.294}, {"member": "Ir", "note": "Its own record lists a doubt, and the adatom is only metastable on the surface.", "r²SCAN+rVV10": -8.378, "PBEsol": -9.177, "RPBE": -7.585}, {"member": "Pt", "note": "Its own record lists a doubt, and the adatom is only metastable on the surface.", "r²SCAN+rVV10": -7.663, "PBEsol": -7.944, "RPBE": -6.563}, {"member": "Au", "r²SCAN+rVV10": -4.525, "PBEsol": -4.572, "RPBE": -3.414}, {"member": "Bi", "r²SCAN+rVV10": -3.222, "PBEsol": -3.591, "RPBE": -2.75}], "agreement": {"margin": 0.02, "all methods": {"on_each_member's_sign": {"agree": 24, "disagree": 0}, "on_each_pair's_order": {"agree": 256, "disagree": 17, "too_close_to_tell": 3}}, "PBEsol against r²SCAN+rVV10": {"on_each_member's_sign": {"agree": 24, "disagree": 0}, "on_each_pair's_order": {"agree": 257, "disagree": 16, "too_close_to_tell": 3}, "mean_difference": -0.466, "mean_absolute_difference_as_percent_of_the_mean_size": 10.7, "mean_absolute_difference_in_changes_between_members_as_percent_of_their_mean_size": 25.4}, "RPBE against r²SCAN+rVV10": {"on_each_member's_sign": {"agree": 24, "disagree": 0}, "on_each_pair's_order": {"agree": 259, "disagree": 13, "too_close_to_tell": 4}, "mean_difference": 0.567, "mean_absolute_difference_as_percent_of_the_mean_size": 12.5, "mean_absolute_difference_in_changes_between_members_as_percent_of_their_mean_size": 19.8}}}]}